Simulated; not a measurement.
{"formula": "NiMn2O6", "space_group": "P-31m", "property": "lattice thermal conductivity", "of": {"temperature_K": 300}, "method": {"name": "the phonons' Boltzmann equation with three-phonon, four-phonon and isotope scattering but none by electrons or spins, and wave-like tunnelling between branches, on forces from r²SCAN+U", "program": "The DFT code, phono3py 4.13 and FourPhonon 1.3, with our own scripts for the force constants", "known_error": "In our test on six metals, against the lattice's part in published calculations that have the electrons' scattering, three came within 15% and three were about 2 to 4 times too high, and four carbides and nitrides that we checked for their high values were 4 to 9 times too high."}, "notes": ["The conductivity is a mean over directions, for the perfect lattice as it is at 0 K, whether or not that survives to this temperature.", "The force constants were fitted to the forces in 100 randomly displaced supercells, without the long-range forces of Born charges, which need a gap.", "The forces are those of the ferrimagnetic state that was calculated, at 0 K. Heat that the spins carry is left out, and so is their scattering of phonons. That scattering would lower the lattice's part, above all where the spins are disordered.", "The strongest bonds set the cubic forces' share, which says little of a loosely held atom.", "The carriers' medians are weighted by the heat that each mode carries, and that of the free path needn't be the product of the other two. These medians follow whichever modes still carry the heat, so more scattering can raise them.", "Branches are counted from the lowest at each wavevector.", "The phonons' mesh has 1,331 wavevectors, and a listed mode's share of the heat is that of all its equivalent wavevectors together. The modes nearest Γ also stand for the longer waves that the mesh misses, so their shares, and those of the lowest frequencies, depend on the mesh.", "Tunnelling between branches is in the conductivity, and is left out of the shares of the heat and of the medians.", "The crystal is taken as perfectly ordered, and any mixing of its elements on one kind of site, as in a solid solution, would usually lower the conductivity, and greatly if their masses differ widely.", "The heat capacity and the diffusivity too are the vibrations' alone.", "The supercells' electrons are smeared by 0.2 eV, which weakens any anomaly that comes from the Fermi surface.", "Wavevectors q are in the reciprocal axes of the conventional cell.", "The remaining notes are on the crystal's structure and ground state.", "r²SCAN+U can choose the wrong magnetic order, or give one to a crystal that really has none."], "caution": "Some of these results are doubtful; see the notes after them.", "values": {"conductivity_W_per_m_K": 14, "conductivity_by_axis_W_per_m_K": {"a": 17, "b": 17, "c": 9.6}, "isotopically_pure_conductivity_W_per_m_K": 15, "conductivity_in_100_nm_grains_W_per_m_K": 9.5, "conductivity_by_axis_within_one_100_nm_grain_W_per_m_K": {"a": 11, "b": 11, "c": 6.6}, "frequency_below_which_heat_is_carried_in_100_nm_grains_cm-1": {"50%": 134, "90%": 274}, "percent_of_heat_by_the_lowest_three_branches_in_100_nm_grains": 73, "lattice_thermal_diffusivity_mm2_per_s": 4.5, "isochoric_heat_capacity_MJ_per_m3_K": 3.24, "heat_carriers": {"median_free_path_nm": 35, "median_speed_km_per_s": 3.9, "median_lifetime_ps": 7.7, "percent_of_heat_capacity_that_carries_half_the_heat": 1.3}, "frequency_below_which_heat_is_carried_cm-1": {"50%": 107, "90%": 237}, "percent_of_heat_by_frequency_cm-1": {"0 to 50": 14, "50 to 100": 31, "100 to 150": 24, "150 to 200": 14, "200 to 250": 7, "250 to 300": 3, "300 to 350": 3, "over 350": 4}, "percent_of_heat_by_branch": {"1": 22, "2": 26, "3": 34, "4": 2, "5": 1, "6": 2, "7 to 27": 14}, "modes_that_carry_the_most_heat": [{"branch": 3, "at": "q = (1/11, 0, 0)", "equivalent_wavevectors": 6, "frequency_cm-1": 58, "speed_km_per_s": 8.0, "lifetime_ps": 47, "percent_of_heat": 8.0}, {"branch": 2, "at": "q = (1/11, 0, 0)", "equivalent_wavevectors": 6, "frequency_cm-1": 33, "speed_km_per_s": 4.6, "lifetime_ps": 73, "percent_of_heat": 4.1}, {"branch": 1, "at": "q = (1/11, 0, 1/11)", "equivalent_wavevectors": 12, "frequency_cm-1": 40, "speed_km_per_s": 3.9, "lifetime_ps": 54, "percent_of_heat": 3.9}, {"branch": 3, "at": "q = (1/11, 0, 1/11)", "equivalent_wavevectors": 12, "frequency_cm-1": 74, "speed_km_per_s": 7.1, "lifetime_ps": 13, "percent_of_heat": 3.2}, {"branch": 3, "at": "q = (0, 0, 1/11)", "equivalent_wavevectors": 2, "frequency_cm-1": 48, "speed_km_per_s": 6.3, "lifetime_ps": 60, "percent_of_heat": 2.5}, {"branch": 3, "at": "q = (1/11, 1/11, 0)", "equivalent_wavevectors": 6, "frequency_cm-1": 99, "speed_km_per_s": 7.6, "lifetime_ps": 17, "percent_of_heat": 2.0}, {"branch": 2, "at": "q = (1/11, 0, 1/11)", "equivalent_wavevectors": 12, "frequency_cm-1": 43, "speed_km_per_s": 4.2, "lifetime_ps": 21, "percent_of_heat": 1.8}, {"branch": 1, "at": "q = (1/11, 0, 0)", "equivalent_wavevectors": 6, "frequency_cm-1": 28, "speed_km_per_s": 4.0, "lifetime_ps": 32, "percent_of_heat": 1.4}], "heat_capacity_weighted_anharmonic_linewidth_percent_of_frequency": 1.1, "cubic_forces_at_classical_thermal_displacements_percent_of_harmonic": 14, "four_phonon_percent_of_heat_carrying_phonons_scattering": 3, "tunnelling_percent_of_conductivity": 2}, "structure": {"cell": {"a": 4.875, "c": 4.136}, "sites": [["Ni", "1a", 0, 0, 0], ["Mn", "2d", "1/3", "2/3", 0.5], ["O", "6k", 0.3525, 0, 0.257]], "relaxed_in": "r²SCAN+U (U = 2.4 eV on Ni and 1.7 eV on Mn)", "starting_structure": "a calculated one from the Open Quantum Materials Database"}, "ground_state": {"method": "r²SCAN+U", "program": "dft", "energy_above_hull_meV_per_atom": 139, "magnetic_order": "ferrimagnetic"}, "notes_on_the_results": {"notes": ["In r²SCAN+U the crystal has no gap, or one of under 0.1 eV. Heat that electrons carry, which is most of a good metal's, is left out, and so is their scattering of phonons. In our test, InAs, InSb and black phosphorus, whose calculated gaps are under 0.1 eV, came within 13% of their measured conductivities. Cu, TiC and θ-TaN came within 15% of the lattice's part in published calculations that have that scattering, but W was 4 times as high. Al was about 2 to 3.5 times as high as published even without it. TiN, HfN, TaC and NbC, which were checked for their high values, were 4 to 9 times as high as published lattice parts.", "The conductivity would be 3% higher without four-phonon scattering, and unchanged in the relaxation-time approximation.", "Our own correction for the longest sound waves, which phono3py's mesh samples poorly, gives 11% of the conductivity.", "The grains' walls are taken to scatter every phonon. The conductivity in grains includes 0.30 W/(m K) of tunnelling, which was calculated again with the walls' scattering added to the modes' widths. The values by axis within one grain include tunnelling.", "By the fitted force constants, the lowest optical mode at Γ is 211 cm⁻¹, moving the atoms mostly along c, with 71% of its kinetic energy on Ni and 22% on O; and the lowest mode of the waves that double the cell, at A, is 114 cm⁻¹, moving the atoms mostly perpendicular to c, with 64% of its kinetic energy on Mn and 36% on O. A mode can be low because its atoms are heavy, so these shares needn't show which atom is held most loosely.", "A separate calculation of its harmonic spectrum, by frozen waves, found no imaginary mode at its own wavevectors.", "The remaining notes are on the crystal's structure and ground state.", "Another structure of this formula, one from the Materials Project in space group Cmce, lies 8 meV per atom below the crystal.", "The Ni and Mn ions lie on a symmetry axis and, by a rough count from the net moment, may have their d level partly filled, and no run started from a Jahn–Teller distortion that alternates from ion to ion. So r²SCAN+U could have missed a gap that needs such a distortion, or an order of the orbitals or charges.", "The crystal comes out as a metal with its U, which suits insulators: a U favours moments, and an order of charges or orbitals that would open a gap can be missed."]}, "run_times": {"this_property": ["Drawing of randomly displaced supercells: 1 s on 4 vCPUs (AMD EPYC).", "r²SCAN+U single point, 104 runs (spin-polarised): from 17 s (27 atoms, 54 k-points) to 2.7 min (45 atoms, 112 k-points) on 16 vCPUs, summing to 1.7 h.", "phono3py and FourPhonon, phonon Boltzmann transport with three-phonon scattering and randomly sampled four-phonon processes, after a fit of force constants to given forces (9 atoms, 1,331 three-phonon q-points): 4.8 min on 16 vCPUs (Intel Xeon).", "Together these used 28 vCPU-hours."]}}